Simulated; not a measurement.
{"formula": "CsTl2InF6", "space_group": "R-3m", "property": "effective masses", "method": {"name": "r²SCAN without spin–orbit coupling or phonons, as the bare bands' conductivity masses, averaged over each edge's carriers at 300 K", "program": "The DFT code and BoltzTraP2 26.3.1", "known_error": "We have no test on bands as narrow as its holes', whose masses depend strongly on the functional, and whose real carriers often hop as small polarons, while in our tests the electrons' masses of 12 semiconductors were 8% off HSE06's."}, "notes": ["A carrier's mass is the harmonic mean over directions.", "The distance to the next band is the least at one k-point, among the states within 0.1 eV of the edge.", "Spin–orbit coupling on its heavy atoms can change the masses markedly.", "Values are capped at 50 mₑ. A heavier mass is only rough, and the interpolation's noise can make it far too light.", "Coordinates of k are in the reciprocal axes of the conventional cell.", "The remaining notes are on the crystal's structure and ground state.", "Without spin–orbit coupling, the gap in r²SCAN of a halide of Tl or Pb is typically about 10% too narrow.", "With spin–orbit coupling a gap in r²SCAN is usually too narrow, so it needn't be nearer the real one than the gap without."], "values": {"electron_mass_mₑ": 0.73, "electron_masses_by_direction_mₑ": {"in the ab plane": 0.69, "along c": 0.83}, "electron_density_of_states_mass_mₑ": 1.6, "effective_density_of_conduction_states_at_300_K_per_cm3": 4.9e+19, "conduction_bottom_at": "zone-boundary point k = (0, 0.5, 1)", "distance_to_the_next_conduction_band_eV": 0.91, "hole_mass_mₑ": 4.5, "hole_masses_by_direction_mₑ": {"in the ab plane": 3.0, "along c": "over 50"}, "hole_density_of_states_mass_mₑ": 17, "effective_density_of_valence_states_at_300_K_per_cm3": 1.8e+21, "valence_top_at": "near k = (0.29, 0.33, 1.07)", "distance_to_the_next_valence_band_eV": 0.0}, "structure": {"cell": {"a": 6.25, "c": 20.644}, "sites": [["Cs", "3a", 0, 0, 0], ["Tl", "6c", 0, 0, 0.204], ["In", "3b", 0, 0, 0.5], ["F", "18h", 0.1626, 0.8374, 0.5542]], "relaxed_in": "r²SCAN", "starting_structure": "a calculated one from the Alexandria database"}, "ground_state": {"method": "r²SCAN", "program": "dft", "energy_above_hull_meV_per_atom": 14, "magnetic_order": "none"}, "notes_on_the_results": {"notes": ["Holes, whose edge lies at a point near k = (0.29, 0.33, 1.07): 3.05 mₑ in the ab plane and 200 along c, with a harmonic mean of 4.54. Their density-of-states mass, with all bands and valleys, is 17.2 mₑ. At the edge's own wavevector, the next band lies 0.03 eV lower. Among the states within 0.1 eV of the edge, that vertical distance falls to zero."]}, "run_times": {"this_property": ["r²SCAN single point with band energies, 2 runs (10 atoms, 50 k-points): 8 s (bands at 1 k-point) and 11 s (bands at 32 k-points) on 4 vCPUs (Intel Xeon).", "r²SCAN single point with band energies, 4 runs (10 atoms, 50 k-points): from 10 s (bands at 258 k-points) to 20 s (bands at 320 k-points) on 16 vCPUs (Intel Xeon), summing to 67 s.", "BoltzTraP2, band interpolation and Boltzmann transport (10 atoms, 3 bands, 444 irreducible k-points): 3 s on 4 vCPUs (AMD EPYC).", "Together these used 19 vCPU-minutes."]}}